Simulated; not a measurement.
{"formula": "BiAuO3", "space_group": "Pnma", "property": "effective masses", "method": {"name": "r²SCAN+rVV10 without spin–orbit coupling or phonons, as the bare bands' conductivity masses, averaged over each edge's carriers at 300 K", "program": "The DFT code and BoltzTraP2 26.3.1"}, "notes": ["The layers lie in the bc plane.", "By the lengths of its bonds it only just counts as layered, so the mass within its layers needn't be that of separate sheets.", "A carrier's mass is the harmonic mean over directions.", "The distance to the next band is the least at one k-point, among the states within 0.1 eV of the edge.", "Spin–orbit coupling on its heavy atoms can change the masses markedly.", "Coordinates of k are in the reciprocal axes of the conventional cell.", "The remaining notes are on the crystal's structure and ground state.", "In our tests on compounds of Rh, Ir, Pd, Pt or Au with oxygen or a halogen, the gap in r²SCAN+rVV10 was typically 30 to 50% narrower than HSE06's, which may itself be too wide."], "caution": "Some of these results are doubtful; see the notes after them.", "structure": {"cell": {"a": 7.458, "b": 6.935, "c": 5.59}, "sites": [["Bi", "4c", 0.0915, 0.25, 0.4824], ["Au", "4a", 0, 0, 0], ["O", "4c", 0.4291, 0.25, 0.657], ["O", "8d", 0.1212, 0.5467, 0.6875]], "relaxed_in": "r²SCAN+rVV10", "starting_structure": "a calculated one from the Alexandria database"}, "values": {"electron_mass_mₑ": 1.4, "electron_masses_by_direction_mₑ": {"along b": 0.87, "along c": 1.2, "along a": 5.7}, "electron_mass_within_layers_mₑ": 1.0, "electron_density_of_states_mass_mₑ": 2.7, "effective_density_of_conduction_states_at_300_K_per_cm3": 1.1e+20, "conduction_bottom_at": "zone-boundary point k = (0.5, 0, 0.5)", "distance_to_the_next_conduction_band_eV": 0.0, "hole_mass_mₑ": 3.3, "hole_masses_by_direction_mₑ": {"along b": 2.8, "along c": 3.1, "along a": 4.5}, "hole_mass_within_layers_mₑ": 2.9, "hole_density_of_states_mass_mₑ": 16, "effective_density_of_valence_states_at_300_K_per_cm3": 1.7e+21, "valence_top_at": "Γ", "distance_to_the_next_valence_band_eV": 0.0}, "ground_state": {"method": "r²SCAN+rVV10", "program": "dft", "energy_above_hull_meV_per_atom": 40, "magnetic_order": "none"}, "notes_on_the_results": {"notes": ["Two bands meet at the conduction bottom, to within 5 meV.", "HSE06 puts the valence top near k = (0, 0.47, 0.27), so the holes' masses may differ from these.", "The gap of these bands, 1.13 eV, is well under HSE06's with spin–orbit coupling, 2.07, so their edges may be other states than the real ones, or have other shapes.", "The remaining notes are on the crystal's structure and ground state.", "Another structure of this formula, one built by analogy with a form of LaAuO₃, in space group Pbcm, lies 34 meV per atom below the crystal."], "on_the_method": {"known_error": "We have no test on bands as narrow as its holes', whose masses depend strongly on the functional, and whose real carriers often hop as small polarons."}}, "run_times": {"this_property": ["r²SCAN+rVV10 single point with band energies, 6 runs (20 atoms, 36 k-points): from 9 s (bands at 42 k-points) to 27 s (bands at 320 k-points) on 16 vCPUs (AMD EPYC), summing to 1.9 min.", "r²SCAN+rVV10 single point with band energies (20 atoms, 36 k-points, bands at 2 k-points): 11 s on 4 vCPUs (AMD EPYC).", "BoltzTraP2, band interpolation and Boltzmann transport (20 atoms, 6 bands, 754 irreducible k-points): 22 s on 4 vCPUs (AMD EPYC).", "Together these used 33 vCPU-minutes."]}}